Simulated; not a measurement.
{"formula": "Hf6MnIn2", "space_group": "P-62m", "property": "Bader charges", "method": {"name": "r²SCAN, with Bader's analysis of the density", "program": "our DFT code", "known_error": "In our tests on over 100 crystals, our DFT code's and VASP's mean charges of an element differed by 0.01 e in the median, and by about 0.3 e at most, in perchlorates, where our DFT code's match a calculation with all the electrons."}, "notes": ["A Bader charge is not an oxidation state: in a salt it's usually smaller, and in an alloy it also counts how the atoms share the space.", "Our own script averages the atoms' charges, and gives any maximum of the density on a bond between two like atoms of a non-metal or metalloid to those atoms.", "Electrons between the atoms, as in an electride, count as an atom's unless the density has a maximum there.", "The values leave out spin–orbit coupling.", "The remaining notes are on the crystal's structure and ground state.", "r²SCAN can give a metal moments that are too large, or that the real one lacks, and can choose the wrong order."], "values": {"mean_charges_e": {"Hf": 0.81, "Mn": -2.0, "In": -1.44}, "mean_basin_volumes_Å3": {"Hf": 18.8, "Mn": 21.3, "In": 27.9}}, "structure": {"cell": {"a": 8.083, "c": 3.362}, "sites": [["Hf", "3f", 0.3701, 0, 0], ["Hf", "3g", 0.7474, 0, 0.5], ["Mn", "1a", 0, 0, 0], ["In", "2d", "1/3", "2/3", 0.5]], "relaxed_in": "r²SCAN", "starting_structure": "a calculated one from the Alexandria database"}, "ground_state": {"method": "r²SCAN", "program": "our DFT code", "energy_above_hull_meV_per_atom": 26, "magnetic_order": "antiferromagnetic"}, "run_times": {"this_property": ["Our DFT code, r²SCAN single point with Bader charges (18 atoms, 240 k-points, spin-polarised): 2.6 min on 16 vCPUs (AMD EPYC)."]}}